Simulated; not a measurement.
{"subject": "Segregation of N to the coherent interface of Cu(111) with two sheets of h-BN", "series": ["Guests at the coherent interface of Cu(111) with two sheets of h-BN, in which the guest changes", "N at the interfaces of Cu (fcc), in which the other material or the faces that meet changes"], "method": "Plane-wave PAW r²SCAN+rVV10, at a cutoff of 510 eV, with no spin–orbit coupling, zero-point energy or entropy. The periodic cell has 132 sites and one guest for every 0.66 nm² of the interface, 8.7 Å from its images. Its size is fixed, and its second interface, whose atoms are held, is 15.4 Å away across the Cu. The learned potential PET-MAD proposed forms at the interface from 37 starts. r²SCAN+rVV10 relaxed 7 of those forms, mostly the likeliest to be lowest. The perfect crystal, in a cell of 108 sites, was searched likewise. The starts had the guest both on sites and in holes, and an atom that it replaces goes to the perfect crystal. A guest beside a vacancy wasn't tried, and a large one may lie lower there. Nor was it tried on the sites of the BN or inside that, where it may lie lower. Relaxations ran to 0.015 eV/Å, looser than the program's default, on 6 k-points with a Gaussian smearing of 0.25 eV. Each energy is a single point on 37 k-points, at a smearing of 0.15 eV, with a search for lower electronic states, extrapolated to no smearing. In those the program solves a few k-points and interpolates to the rest, which isn't its default, and the search's trials take a coarser mesh. The other cells' meshes are about as dense. The other methods are such single points on r²SCAN+rVV10's lowest structures, scaled to their own volume of Cu: rev-vdW-DF2 (480 eV, lengths × 1.0138) and RPBE+D4 (480 eV, lengths × 0.998). Neighbours are an element's atoms up to 1.25 times as far as its nearest. A segregation energy is a form's energy less that of the guest's lowest form in the perfect crystal, so a negative one means that the interface binds it. Whether the guest would dissolve or precipitate isn't tested.", "known_errors": "In our tests on 6 cases at interfaces, twice the area moved the lowest segregation energy by 0.04 eV on average (8% of the mean size, and at most 0.11 eV), and the change in the work of separation by 0.07 eV on average (8% of the mean size, and at most 0.18 eV). Harder searches on other potentials found a form over 0.05 eV lower, in the bulk or at the interface, in none of 20 random cases, and on the faces in 4 of 20. None of those tests had a compound wire or SiO2. ", "lab_check": "Too few measurements could be compared to pass or fail our segregation energies at interfaces. Against the only one, a loosely measured enthalpy at Al's interface with Al₂O₃, r²SCAN bound the guest too weakly, by 57% of the measured size.", "clean_interface": {"method": "r²SCAN+rVV10", "surface_cells_of_wire_and_partner": [1, 1], "angle_between_their_shortest_lattice_vectors_deg": 0.0, "wire_strain_percent": 0, "partner_principal_strains_percent": [0.7, 0.7], "wire_thickness_A": 15.4, "partner_thickness_A": 6.4, "wire_atoms_in_a_full_layer": 12, "wire_atoms_added_at_the_interface": 0, "wires_outer_layers": [{"atoms": 12, "spacing_from_the_partners_first_layer_A": 3.12}], "pairs_across_the_interface": {"Cu-B": {"shortest_A": 3.44}, "Cu-N": {"shortest_A": 3.13}}, "work_of_separation_J_m2": 0.53, "work_of_parting_one_layer_within_the_wire_J_m2": 3.28, "found_by": "learned potentials' searches over translations and the number of the wire's atoms, with the lowest forms relaxed in r²SCAN+rVV10. The orientation and termination were chosen, and the interface was kept sharp."}, "in_the_perfect_crystal": [{"form": "interstitial", "r²SCAN+rVV10": {"nearest_site_of_the_clean_cell_A": 1.78, "guest_to_neighbours_A": {"Cu": [1.91, 1.91, 1.91, 1.91, 1.91, 1.91]}, "guest_Voronoi_volume_A3": 6.9, "largest_move_of_the_host_A": 0.13, "guest_Bader_charge_e": -1.25}}, {"form": "off its site, with one Cu site left empty 1.6 Å away", "r²SCAN+rVV10": {"site_without_the_guest": {"neighbours": "12 Cu at a mean 2.52 Å", "Voronoi_volume_A3": 11.3}, "guest_off_that_site_A": 1.58, "guest_to_neighbours_A": {"Cu": [1.88, 1.88, 1.88, 1.88, 2.0]}, "guest_Voronoi_volume_A3": 9.6, "largest_move_of_the_host_A": 0.1, "guest_Bader_charge_e": -1.16, "above_the_lowest_eV": 0.87}}], "at_the_interface": [{"form": "interstitial, 0.4 Å from the plane", "such_places_per_nm2": 18.22, "r²SCAN+rVV10": {"nearest_site_of_the_clean_cell_A": 1.85, "guest_to_neighbours_A": {"B": [1.59], "Cu": [1.86, 1.87, 1.87]}, "guest_Voronoi_volume_A3": 9.2, "largest_move_of_the_host_A": 0.39, "guest_Bader_charge_e": -1.34, "segregation_energy_eV": -0.81}}, {"form": "interstitial, 0.7 Å from the plane", "such_places_per_nm2": 18.22, "r²SCAN+rVV10": {"nearest_site_of_the_clean_cell_A": 1.66, "guest_to_neighbours_A": {"Cu": [1.8, 1.81, 1.81]}, "guest_Voronoi_volume_A3": 10.9, "largest_move_of_the_host_A": 0.2, "guest_Bader_charge_e": -1.02, "segregation_energy_eV": -0.41}}, {"form": "interstitial, 0.9 Å from the plane", "such_places_per_nm2": 54.66, "r²SCAN+rVV10": {"nearest_site_of_the_clean_cell_A": 1.43, "guest_to_neighbours_A": {"Cu": [1.78, 1.78, 2.05, 2.07]}, "guest_Voronoi_volume_A3": 10.3, "largest_move_of_the_host_A": 0.36, "guest_Bader_charge_e": -1.09, "segregation_energy_eV": -0.36}}, {"form": "interstitial, 2.2 Å from the plane", "such_places_per_nm2": 18.22, "r²SCAN+rVV10": {"nearest_site_of_the_clean_cell_A": 1.58, "guest_to_neighbours_A": {"Cu": [1.86, 1.86, 1.86, 2.02, 2.02, 2.03]}, "guest_Voronoi_volume_A3": 7.5, "largest_move_of_the_host_A": 0.28, "guest_Bader_charge_e": -1.25, "segregation_energy_eV": -0.35}}, {"form": "interstitial, 1.3 Å from the plane", "such_places_per_nm2": 18.22, "r²SCAN+rVV10": {"nearest_site_of_the_clean_cell_A": 1.47, "guest_to_neighbours_A": {"Cu": [1.78, 1.79, 1.79, 2.14]}, "guest_Voronoi_volume_A3": 10.3, "largest_move_of_the_host_A": 0.35, "guest_Bader_charge_e": -1.12, "segregation_energy_eV": -0.33}}, {"form": "in place of Cu, 1.9 Å from the plane (the roomiest site)", "such_places_per_nm2": 18.22, "r²SCAN+rVV10": {"site_without_the_guest": {"neighbours": "9 Cu at a mean 2.51 Å, 1 N at a mean 3.13 Å and 6 B at a mean 3.85 Å", "Voronoi_volume_A3": 13.8}, "guest_off_that_site_A": 0.99, "guest_to_neighbours_A": {"Cu": [1.9, 1.9, 2.03, 2.03]}, "guest_Voronoi_volume_A3": 12.1, "largest_move_of_the_host_A": 0.09, "guest_Bader_charge_e": -1.11, "segregation_energy_eV": 0.11}}], "lowest_form": {"segregation_energy_eV": {"r²SCAN+rVV10": -0.81, "rev-vdW-DF2": -0.76, "RPBE+D4": -1.17}, "agreement": "The methods agree on the sign. In r²SCAN+rVV10, rev-vdW-DF2 and RPBE+D4 the interface binds the guest. They span 0.41 eV, or 35% of the largest."}, "cohesion": {"method": "The cell is parted between its two materials by 13 Å of vacuum, with a dipole correction, and relaxed. The change in the work of separation is the guest's energy on the faces less that in its lowest form at the interface (Rice and Wang's measure), so a positive one strengthens it and a negative one embrittles it. This is ideal brittle parting, with no plasticity, and it matters only as far as the guest gathers there. r²SCAN+rVV10 relaxed 7 of the potential's forms on the faces. The two materials stay joined at the cell's second interface.", "lab_check": "This sort missed its lab check, of the sign of a guest's effect on adhesion. With the guest in the lowest form that counted on either face, r²SCAN (in some cases r²SCAN+rVV10) had the right sign in 12 of 13 cases where it lowers a measured adhesion, and in 6 of 11 where it raises one (3 of 11 before we found values on oxides' faces unsound, and stopped counting them). With the guest kept on the wire's face those were 9 of 13 and 9 of 11. Most of the measurements are loose, and a bare face can be far more reactive than a real one.", "with_the_guest_on_the_face_of_the_wire": {"form": "added, 1.1 Å beyond the outermost plane of the face of Cu", "r²SCAN+rVV10": {"guest_to_neighbours_A": {"Cu": [1.82, 1.82, 1.82]}, "largest_move_of_the_host_A": 0.14, "guest_Bader_charge_e": -0.97, "change_in_work_function_eV": 0.28, "segregation_energy_eV": -0.69}, "change_in_work_of_separation_eV_per_guest": {"r²SCAN+rVV10": 0.12, "rev-vdW-DF2": 0.18, "RPBE+D4": 0.34}, "at_this_coverage": {"r²SCAN+rVV10": {"J_m2": 0.03, "percent_of_the_clean_work": 5.5}}, "agreement": "The methods agree on the sign. In r²SCAN+rVV10, rev-vdW-DF2 and RPBE+D4 it raises the work of separation of the interface. They span 0.22 eV, or 65% of the largest."}, "with_the_guest_on_the_face_of_the_other_material": {"form": "added, 0.8 Å beyond the outermost plane of the face of BN", "r²SCAN+rVV10": {"guest_to_neighbours_A": {"N": [1.57], "B": [1.61, 1.61, 1.61]}, "largest_move_of_the_host_A": 0.72, "guest_Bader_charge_e": -1.36, "change_in_work_function_eV": 2.09, "segregation_energy_eV": 2.79}, "change_in_work_of_separation_eV_per_guest": {"r²SCAN+rVV10": 3.61, "rev-vdW-DF2": 3.39, "RPBE+D4": 3.33}, "at_this_coverage": {"r²SCAN+rVV10": {"J_m2": 0.88, "percent_of_the_clean_work": 165.7}}, "agreement": "The methods agree on the sign. In r²SCAN+rVV10, rev-vdW-DF2 and RPBE+D4 it raises the work of this parting, which isn't the easiest. They span 0.28 eV, or 8% of the largest."}}, "structure": {"about": "The lowest form at the interface, relaxed in r²SCAN+rVV10, in Å, from the guest outwards. The interface is normal to z.", "cell": [[7.552, 4.36, 0.0], [-7.552, 4.36, 0.0], [-1.259, 0.727, 21.776]], "atoms": "N 0.00 0.00 0.00; B 0.00 0.00 1.59; Cu 1.31 -0.76 -1.08; Cu -1.33 -0.75 -1.08; Cu -0.01 1.53 -1.08; N -1.28 -0.74 2.00; N 0.00 1.48 2.00; N 1.28 -0.74 2.00; Cu 2.52 1.46 -1.08; Cu -0.01 -2.91 -1.08; Cu -2.53 1.46 -1.08; B 1.26 -2.16 1.98; B 2.51 -0.01 1.98; B -1.27 -2.16 1.98; B 1.24 2.18 1.98; B -2.51 -0.01 1.98; B -1.24 2.18 1.98; Cu -0.01 0.00 -3.20; N 0.00 -2.90 1.94; N 2.51 1.45 1.94; N -2.51 1.45 1.94; Cu 2.53 -2.92 -1.11; Cu 3.79 -0.73 -1.11; Cu 1.25 2.18 -3.14; Cu -1.27 -2.17 -3.14; Cu 2.51 0.00 -3.14; Cu 1.26 -2.17 -3.14; Cu -1.26 2.18 -3.14; Cu -2.52 0.00 -3.14; Cu -3.80 -0.73 -1.11; N 3.78 -0.73 1.97; N -3.78 -0.73 1.97; N -1.26 3.64 1.97; B 3.77 2.18 1.96; B -3.77 2.18 1.96; N 0.00 0.00 5.25; Cu 5.01 1.45 -1.11; Cu 3.76 2.18 -3.13; Cu -0.01 -4.35 -3.13; Cu 3.78 -2.18 -3.13; B 5.03 0.00 1.97; B -5.04 0.00 1.97; Cu -1.27 0.73 -5.21; Cu 1.26 0.73 -5.21; Cu 0.00 -1.46 -5.21; B 0.00 1.45 5.25; B -1.26 -0.73 5.25; B 1.26 -0.73 5.25; N 5.03 1.45 1.97; N -5.03 1.45 1.97; N -1.26 2.18 5.25; N -2.52 0.00 5.25; N 1.26 2.18 5.25; N -1.26 -2.18 5.25; N 1.26 -2.18 5.25; N 2.52 0.00 5.25; Cu 5.03 0.00 -3.14; Cu -5.04 0.00 -3.14; Cu 2.52 -1.45 -5.20; Cu -2.52 -1.45 -5.20; Cu 0.00 2.91 -5.20; B -2.52 1.45 5.25; B 0.00 -2.91 5.25; B 2.52 1.45 5.25; Cu 6.28 -0.70 -1.11; Cu -6.30 -0.70 -1.11; Cu 3.78 0.73 -5.19; Cu 1.26 -3.64 -5.19; Cu -3.78 0.73 -5.19; B -1.26 3.63 5.25; B -3.77 -0.73 5.25; B 1.26 3.63 5.25; B -2.52 -2.91 5.25; B 3.78 -0.73 5.25; N -6.30 -0.72 1.97; N -3.77 -2.18 5.25; N -3.78 2.18 5.25; N -5.03 0.00 5.25; N 5.04 0.00 5.25; Cu 5.03 -1.45 -5.19; Cu -5.03 -1.45 -5.19; Cu 1.26 -0.73 -7.26; Cu 0.00 1.46 -7.26; Cu -1.26 -0.73 -7.26; B -5.03 1.45 5.25; B -7.55 0.01 1.96; Cu 2.52 1.46 -7.26; Cu 0.00 -2.91 -7.26; Cu -2.53 1.46 -7.26; Cu 6.29 0.72 -5.19; Cu 2.51 -2.90 -7.26; Cu 3.77 -0.72 -7.26; Cu -2.52 -2.91 -7.26; Cu 1.26 3.63 -7.26; Cu -3.78 -0.72 -7.26; Cu 0.00 0.00 8.37; Cu -1.26 2.18 8.37; Cu -2.52 0.00 8.37; Cu 1.26 2.18 8.37; Cu -1.26 -2.18 8.37; Cu 1.26 -2.18 8.37; Cu 2.52 0.00 8.37; N -7.55 0.00 5.25; Cu 0.00 0.00 -9.32; Cu -3.77 -2.18 8.37; Cu -3.78 2.18 8.37; Cu 6.29 -0.73 -7.26; Cu 2.51 0.00 -9.32; Cu 1.25 -2.18 -9.32; Cu 1.26 2.18 -9.32; Cu -1.26 -2.18 -9.32; Cu -2.52 0.00 -9.32; Cu -1.26 2.18 -9.32; Cu -5.03 0.00 8.37; Cu 5.04 0.00 8.37; Cu 3.77 -2.18 -9.32; Cu -3.78 -2.18 -9.31; Cu -1.26 -0.73 10.40; Cu 0.00 1.45 10.40; Cu 1.26 -0.73 10.40; Cu 5.03 0.00 -9.32; Cu -5.04 0.00 -9.32; Cu -2.52 1.45 10.40; Cu 0.00 -2.91 10.40; Cu 2.52 1.45 10.40; Cu -1.26 3.63 10.40; Cu -3.77 -0.73 10.40; Cu 3.78 -0.73 10.40; Cu -7.55 0.00 8.37; Cu -5.03 1.45 10.40; Cu 5.04 1.45 10.40; Cu 7.55 0.00 -9.31; Cu -6.29 -0.73 10.40"}, "run_times": ["r²SCAN+rVV10 stresses of the perfect crystal, for its lattice, in the DFT code (1 atoms): 5 s on 16 vCPUs (AMD EPYC).", "relaxations with the learned potential PET-MAD, which propose the guest's sites, 4 runs (108 to 132 atoms): 164 to 269 s each on 16 vCPUs (AMD EPYC, Intel Xeon).", "r²SCAN+rVV10 relaxation, 24 runs (108 to 133 atoms): 99 to 721 s each on 8 vCPUs (AMD EPYC, AMD EPYC 9755, Intel Xeon).", "r²SCAN+rVV10 single point, with a search for lower electronic states, in the DFT code, 10 runs (108 to 133 atoms): 575 to 1,971 s each on 16 vCPUs (AMD EPYC, Intel Xeon).", "rev-vdW-DF2 stresses of the perfect crystal, for its lattice, in the DFT code (1 atoms): 6 s on 16 vCPUs (AMD EPYC).", "rev-vdW-DF2 single point, with a search for lower electronic states, in the DFT code, 3 runs (108 to 133 atoms): 297 to 690 s each on 16 vCPUs (AMD EPYC, Intel Xeon).", "RPBE+D4 stresses of the perfect crystal, for its lattice, in the DFT code (1 atoms): 6 s on 16 vCPUs (AMD EPYC).", "RPBE+D4 single point, with a search for lower electronic states, in the DFT code, 3 runs (108 to 133 atoms): 388 to 558 s each on 16 vCPUs (Intel Xeon).", "rev-vdW-DF2 single point, with a search for lower electronic states, in the DFT code, 5 runs (132 to 133 atoms): 23 to 46 s each on one H100.", "RPBE+D4 single point, with a search for lower electronic states, in the DFT code, 5 runs (132 to 133 atoms): 21 to 36 s each on one H100.", "r²SCAN+rVV10 single point, with a search for lower electronic states, in the DFT code, 4 runs (132 to 133 atoms): 54 to 109 s each on one H100."]}